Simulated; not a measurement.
{"formula": "Ba2B10O17", "space_group": "P-1", "property": "relaxed structure and ground state", "method": {"name": "RPBE", "program": "dft", "in_general": "The crystal is relaxed with density functional theory in a plane-wave PAW code, using RPBE, a GGA functional, with spin. DFT starts from a learned potential's guess (PET-MAD or PET-OMat) where that lies near the starting structure, and from the starting structure too where the guess goes far. A few collinear magnetic orders are tried wherever a moment survives, and the relaxation keeps the starting symmetry unless such an order lowers it. All this is at 0 K, for perfectly ordered crystals, without zero-point energy, spin–orbit coupling, a Hubbard U or long-range dispersion forces."}, "structure": {"cell": {"a": 6.882, "b": 10.413, "c": 10.442, "alpha": 74.58, "beta": 82.36, "gamma": 71.48}, "sites": [["Ba", "2i", 0.2397, 0.4844, 0.2094], ["Ba", "2i", 0.2412, 0.0241, 0.2823], ["B", "2i", 0.014, 0.7661, 0.4779], ["B", "2i", 0.1358, 0.2469, 0.9805], ["B", "2i", 0.2239, 0.7145, 0.8839], ["B", "2i", 0.2334, 0.5019, 0.5348], ["B", "2i", 0.2462, 0.1094, 0.6945], ["B", "2i", 0.2854, 0.9916, 0.9488], ["B", "2i", 0.274, 0.7926, 0.6288], ["B", "2i", 0.2992, 0.3867, 0.7871], ["B", "2i", 0.3524, 0.2471, 0.4776], ["B", "2i", 0.5154, 0.7305, 0.0044], ["O", "2i", 0.0507, 0.1376, 0.6572], ["O", "2i", 0.0821, 0.6835, 0.9826], ["O", "2i", 0.1616, 0.0943, 0.0087], ["O", "2i", 0.1256, 0.6258, 0.4549], ["O", "2i", 0.157, 0.3149, 0.8357], ["O", "2i", 0.1617, 0.7731, 0.7532], ["O", "2i", 0.1684, 0.232, 0.4293], ["O", "2i", 0.1622, 0.8269, 0.5179], ["O", "2i", 0.2584, 0.4894, 0.6684], ["O", "2i", 0.2799, 0.2687, 0.0581], ["O", "2i", 0.3218, 0.012, 0.8114], ["O", "2i", 0.3804, 0.8655, 0.0307], ["O", "2i", 0.3257, 0.3963, 0.471], ["O", "2i", 0.3965, 0.158, 0.6131], ["O", "2i", 0.4255, 0.6774, 0.9144], ["O", "2i", 0.4752, 0.7907, 0.6224], ["O", "2i", 0.4622, 0.3718, 0.8585]], "relaxed_in": "RPBE", "starting_structure": "a measured one from the Crystallography Open Database", "before_relaxation": {"space_group": "P-1", "cell": {"a": 6.713, "b": 9.87, "c": 10, "alpha": 76.86, "beta": 83.2, "gamma": 73.33}, "sites": [["Ba", "2i", 0.2269, 0.4766, 0.2026], ["Ba", "2i", 0.2517, 0.0198, 0.2783], ["B", "2i", 0.0182, 0.7677, 0.4733], ["B", "2i", 0.1418, 0.2532, 0.9828], ["B", "2i", 0.2059, 0.7041, 0.8825], ["B", "2i", 0.2378, 0.5043, 0.5288], ["B", "2i", 0.2439, 0.1106, 0.6989], ["B", "2i", 0.2587, 0.995, 0.9553], ["B", "2i", 0.2772, 0.8027, 0.6299], ["B", "2i", 0.3035, 0.3872, 0.7813], ["B", "2i", 0.3543, 0.2433, 0.4757], ["B", "2i", 0.487, 0.7331, 0.0173], ["O", "2i", 0.0475, 0.135, 0.6623], ["O", "2i", 0.0517, 0.6559, 0.9628], ["O", "2i", 0.123, 0.1037, 0.0101], ["O", "2i", 0.1233, 0.6236, 0.4456], ["O", "2i", 0.1565, 0.3162, 0.8349], ["O", "2i", 0.157, 0.7825, 0.7529], ["O", "2i", 0.1627, 0.2303, 0.429], ["O", "2i", 0.1735, 0.8308, 0.5133], ["O", "2i", 0.248, 0.4976, 0.6664], ["O", "2i", 0.3154, 0.2558, 0.0539], ["O", "2i", 0.3202, 0.0135, 0.8183], ["O", "2i", 0.3457, 0.8702, 0.0435], ["O", "2i", 0.3471, 0.3961, 0.4653], ["O", "2i", 0.3942, 0.1611, 0.6153], ["O", "2i", 0.3974, 0.6653, 0.9311], ["O", "2i", 0.4782, 0.8061, 0.6269], ["O", "2i", 0.4793, 0.3664, 0.8446]]}}, "values": {"volume_Å3_per_atom": 11.78, "density_g_per_cm3": 3.18, "formation_energy_eV_per_atom": -2.439, "band_gap_eV": 5.72, "least_direct_gap_eV": 5.75, "magnetic_order": "none"}, "measured": ["Measured at an unlisted temperature: a = 6.713 Å, b = 9.870 Å, c = 10.000 Å, α = 76.86°, β = 83.20° and γ = 73.33° (Liu et al., Dalton Transactions, 2014; COD 7031260). The relaxed volume is 10.7% larger. In the measured cell, the relaxed fractional coordinates put the farthest atom 0.47 Å from its measured place."], "notes_on_the_results": {"notes": ["Relaxed Ba₂B₁₀O₁₇: space group P-1, 58 atoms in the primitive cell, 11.78 Å³ per atom, 3.18 g/cm³", "Neighbours: Ba1 has 11 O at 2.72 to 3.53 Å [1 more O at 3.95 Å]. Ba2 has 9 O at 2.76 to 3.34 Å [2 more O at 3.45 to 3.53 Å]. B1, B2, B9 and B10 have 4 O at 1.46 to 1.53 Å. B3, B4, B5, B6, B7 and B8 have 3 O at 1.37 to 1.42 Å. O1, O2, O3, O5, O6, O8, O11, O13, O14 and O15 have 2 B at 1.37 to 1.52 Å (120 to 144° apart) and 1 Ba at 2.72 to 2.97 Å. O4, O9, O12 and O16 have 2 B at 1.37 to 1.50 Å (131 to 140° apart) and 1 Ba at 3.13 to 3.45 Å. O7 and O10 have 2 B at 1.46 to 1.49 Å (118° apart) and 2 Ba at 2.86 to 3.12 Å. O17 has 2 B at 1.37 and 1.53 Å (118° apart) and 1 Ba at 2.82 Å. The shortest Ba–B distance is 3.20 Å.", "DFT ends in this structure from a learned potential's guess, which lay near the starting structure.", "Formation energy: −2.439 eV per atom, from bcc Ba (space group Im-3m), α-rhombohedral B (space group R-3m) and O₂ molecules.", "Magnetism: no moments survive from a start with parallel spins.", "Band gap (RPBE): 5.72 eV, indirect, from a point near k = (0.49, 0.07, 0.12) to Γ. The least direct gap is 5.75 eV, at Γ. Here k is in the reciprocal axes of the conventional cell."]}, "run_times": {"this_calculation": ["The learned potential PET-MAD, first guess at the structure, which DFT may not use (58 atoms): 33 s on 4 vCPUs (AMD EPYC).", "RPBE single point, 2 runs (58 atoms): 19 s (72 k-points) and 21 s (18 k-points, spin-polarised) on 16 vCPUs.", "RPBE relaxation (58 atoms, 18 k-points, 8 steps): 15 s on 16 vCPUs (AMD EPYC).", "RPBE single point with band energies, 3 runs (58 atoms, 18 k-points): from 19 s (bands at 30 k-points) to 41 s (bands at 83 k-points) on 16 vCPUs (AMD EPYC), summing to 86 s.", "Together these used 40 vCPU-minutes."]}}